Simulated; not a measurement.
{"formula": "CaLa2Y3Te6", "space_group": "C2/m", "property": "electric field gradients and quadrupole couplings", "method": {"name": "r²SCAN+rVV10", "program": "dft", "known_error": "In our tests on 74 crystals, 83 quadrupole couplings of various elements lay typically 10% from the measured ones, and within 25% four times in five, though small ones can be far off."}, "notes": ["The gradients are for atoms at rest. Vzz is the tensor's principal value of largest size. A coupling is the size of eQVzz/h, for the isotope's tabulated quadrupole moment Q (Stone, IAEA, INDC(NDS)-0833, 2021). A site's number counts its element's sites in the structure's order.", "Spin–orbit coupling is left out, which can move the gradients at and beside Te. In our tests it moved some heavy elements' by next to nothing, and Bi's in Bi₂Se₃ by over half."], "caution": "Some of these results are doubtful; see the notes after them.", "values": {"sites": {"Ca": {"Vzz_1e21_V_per_m2": -0.14, "asymmetry": 0.0, "isotope": "43Ca", "quadrupole_coupling_size_MHz": 0.135, "highest_NQR_line_MHz": 0.029}, "La": {"Vzz_1e21_V_per_m2": 0.58, "asymmetry": 0.02, "Vzz_axis": "towards a neighbouring Te", "isotope": "139La", "quadrupole_coupling_size_MHz": 2.87, "highest_NQR_line_MHz": 0.615}, "Y1": {"Vzz_1e21_V_per_m2": -2.05, "asymmetry": 0.27}, "Y2": {"Vzz_1e21_V_per_m2": 1.26, "asymmetry": 0.17}, "Te1": {"Vzz_1e21_V_per_m2": -1.34, "asymmetry": 0.85}, "Te2": {"Vzz_1e21_V_per_m2": 0.85, "asymmetry": 0.73}, "Te3": {"Vzz_1e21_V_per_m2": null}}}, "structure": {"cell": {"a": 19.395, "b": 4.417, "c": 8.91, "beta": 103.53}, "sites": [["Ca", "2a", 0, 0, 0], ["La", "4i", 0.3284, 0, 0.6601], ["Y", "2c", 0, 0, 0.5], ["Y", "4i", 0.3291, 0, 0.1696], ["Te", "4i", 0.1601, 0, 0.5915], ["Te", "4i", 0.1653, 0, 0.0704], ["Te", "4i", 0.4967, 0, 0.2506]], "relaxed_in": "r²SCAN+rVV10", "starting_structure": "a calculated one from the Alexandria database"}, "ground_state": {"method": "r²SCAN+rVV10", "program": "dft", "energy_above_hull_meV_per_atom": 17, "magnetic_order": "none"}, "notes_on_the_results": {"notes": ["In 10²¹ V/m², Vzz comes out as −0.19 (asymmetry 0.54) at Te3. That isn't given as a value, since it changes much with the k-points.", "At Ca, Y1, Y2, Te1 and Te2, a coarser mesh of k-points may change the gradient by up to a quarter, or by 0.04 × 10²¹ V/m² where it is small.", "Where the asymmetry is near 1, Vzz's sign and axis say little."]}, "run_times": {"this_property": ["r²SCAN+rVV10 single point with electric field gradients, 2 runs (12 atoms): 20 s (525 k-points) and 25 s (288 k-points) on 16 vCPUs (AMD EPYC)."]}}